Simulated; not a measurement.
{"formula": "K5AuP2", "space_group": "P6_3/mmc", "property": "point defect", "of": {"defect": "S on P's site"}, "method": {"name": "r²SCAN+rVV10 supercell at one k-point, searched from several starting structures in PBEsol, corrected for its size, and set against HSE06's band edges", "program": "VASP 6.6.1, with our DFT code for the band edges and the permittivity, and pydefect 0.10.1 for the correction"}, "notes": ["Charges from +1 to −3 were calculated, in a supercell of 48 atoms whose images lie 9.7 Å apart. There, at one mean-value k-point, away from Γ, VASP relaxed 20 defect structures with PBEsol, and then, with r²SCAN+rVV10, the best at each charge that the defect held. A relaxation stops, often at its first step in the second functional, once it is predicted to gain under 4 meV more in the first or 8 meV in the second, and that gain is counted. One that runs out of steps may have up to 50 meV left. The size correction (after Kumagai and Oba) uses a static permittivity of 7.5 to 19.8 by axis.", "Only the nearest neighbours are listed, so longer bonds may be left out."], "caution": "Some of these results are doubtful; see the notes after them.", "values": {"host_band_gap_eV": 1.23, "stable_charges": [1, 0], "transition_levels": [{"charges": "+1/0", "above_valence_band_eV": 1.19, "below_conduction_band_eV": 0.04, "kind": "shallow donor"}], "formation_energy_with_fermi_level_at_valence_band_top_eV": {"+1": 0.27, "0": 1.46}, "formation_energy_with_fermi_level_in_mid_gap_eV": 0.89, "growth_for_these_energies": {"favours_the_defect": "most", "chemical_potentials_from_elements_at_0_K_eV": {"S": -3.81, "P": -1.6}, "in_equilibrium_with": ["elemental K", "solid K₂AuP from the Materials Project", "solid K₂S from the Materials Project"]}}, "structure": {"cell": {"a": 5.597, "c": 18.645}, "sites": [["K", "2c", "1/3", "2/3", 0.25], ["K", "4e", 0, 0, 0.1466], ["K", "4f", "1/3", "2/3", 0.049], ["Au", "2d", "1/3", "2/3", 0.75], ["P", "4f", "1/3", "2/3", 0.6221]], "relaxed_in": "r²SCAN+rVV10", "starting_structure": "a measured one from the Crystallography Open Database"}, "ground_state": {"method": "r²SCAN+rVV10", "program": "our DFT code", "energy_above_hull_meV_per_atom": 0, "magnetic_order": "none"}, "notes_on_the_results": {"notes": ["Aligned by the mean electrostatic potential, HSE06's valence-band top lies 0.28 eV below r²SCAN+rVV10's, and its conduction-band bottom 0.13 eV above r²SCAN+rVV10's, whose gap is 0.83 eV with the supercell's settings. These values leave out spin–orbit coupling, which hardly changes the ground state's gap. Unless it is said below, a deep level stays put while those edges move, so its depth changes by that edge's shift.", "The level (+1/0) is shallow: no deeper state of its electron was found by a search that began in PBEsol, and a hydrogen-like model with a calculated band mass of 0.32 free-electron masses binds it by roughly 0.041 eV.", "At a charge of +1, it has 1 Au at 2.41 Å and 4 K at 3.19 to 3.25 Å, where P had 1 Au at 2.38 Å and 4 K at 3.19 to 3.26 Å.", "At a charge of −1 the extra electrons spread widely from each of the search's usual starting structures that settled in PBEsol, whose conduction band lies too low. So three distorted starting structures were relaxed again at a k-point where that band lies 0.21 eV higher. The lowest structure that kept those electrons localised gave no such state back at the usual k-point, with its atoms held. A DX centre isn't ruled out.", "With the Fermi level at the valence-band top, the formation energy is 3.33 eV at a charge of −1, 4.95 eV at −2 and 7.40 eV at −3. By these runs those charges are never stable, and in a larger cell the defect may not keep them.", "The remaining notes are on the crystal's structure and ground state.", "At its size, the gap in r²SCAN+rVV10 is typically 20 to 40% too narrow, by our tests, and can be under half the real one."], "on_the_method": {"known_error": "Twenty donors' levels were 0.15 eV from measured ones on average, but the seven deeper than 0.1 eV were 0.4 off and the worst 1.4; formation energies were 0.5 eV off for Schottky and Frenkel pairs, nearly all in halides, and a like calculation of neutral oxygen vacancies was 0.8 eV off."}}, "run_times": {"this_property": ["Our DFT code, r²SCAN single point, 2 runs (16 atoms): 14 s (32 k-points) and 22 s (98 k-points) on 4 vCPUs (AMD EPYC).", "Our DFT code, r²SCAN single point with band energies (16 atoms, 72 k-points, bands at 47 k-points): 10 s on 16 vCPUs (AMD EPYC).", "Our DFT code, r²SCAN single point with band energies (16 atoms, 72 k-points, bands at 8 k-points): 22 s on 4 vCPUs (AMD EPYC).", "Our DFT code, HSE06 single point with band energies (16 atoms, 50 k-points, bands at 1 k-point): 73 s on 32 vCPUs (AMD EPYC).", "Our DFT code, r²SCAN single point with band energies (16 atoms, 54 k-points, bands at 4 k-points): 12 s on 4 vCPUs (AMD EPYC).", "Our DFT code, r²SCAN DFPT Γ-point phonons, permittivity and Born charges with their ground state (16 atoms, 72 k-points, further k-points of its own for the field's response): 91 s on 16 vCPUs (AMD EPYC).", "Our DFT code, r²SCAN DFPT Γ-point phonons with their ground state (16 atoms, 243 k-points): 1.7 min on 16 vCPUs (AMD EPYC).", "pydefect, finite-size charge corrections, 24 runs: 2 to 4 s each on 4 vCPUs, summing to 60 s.", "Its runs, timed or not, include those on the perfect crystal, and any on an element, but not those behind its hull of competing phases."]}}